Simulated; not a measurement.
{"formula": "TeO2", "space_group": "C2/c", "property": "point defect", "of": {"defect": "interstitial O"}, "method": {"name": "r²SCAN+rVV10 supercell at one k-point, searched from several starting structures in PBEsol, corrected for its size, and set against HSE06's band edges", "program": "VASP 6.6.1, with our DFT code for the band edges and the permittivity, and pydefect 0.10.1 for the correction"}, "notes": ["Charges from 0 to −2 were calculated, in a supercell of 48 atoms whose images lie 9.5 Å apart. There, at one mean-value k-point, away from Γ, VASP relaxed eleven defect structures with PBEsol, and then, with r²SCAN+rVV10, the best at each charge that the defect held. A relaxation stops, often at its first step in the second functional, once it is predicted to gain under 4 meV more in the first or 8 meV in the second, and that gain is counted. One that runs out of steps may have up to 50 meV left. The size correction (after Kumagai and Oba) uses a static permittivity of 5 to 21 by axis.", "The remaining notes are on the crystal's structure and ground state.", "The gap in r²SCAN+rVV10 is typically 20 to 30% too narrow, by our tests."], "caution": "Some of these results are doubtful; see the notes after them.", "structure": {"cell": {"a": 7.236, "b": 4.925, "c": 5.256, "beta": 101}, "sites": [["Te", "4e", 0, 0.1785, 0.25], ["O", "8f", 0.1559, 0.0791, 0.6155]], "relaxed_in": "r²SCAN+rVV10", "starting_structure": "a calculated one from the Alexandria database"}, "values": {"host_band_gap_eV": 3.77, "stable_charges": [0, -2], "further_charges_may_be_stable": true, "transition_levels": [{"charges": "0/-2", "above_valence_band_eV": 2.0, "below_conduction_band_eV": 1.77}], "formation_energy_with_fermi_level_at_valence_band_top_eV": {"0": 1.68, "-2": 5.68}, "formation_energy_with_fermi_level_in_mid_gap_eV": 1.68, "growth_for_these_energies": {"favours_the_defect": "most", "chemical_potentials_from_elements_at_0_K_eV": {"O": -1.1}, "in_equilibrium_with": ["O₂ gas at 1000 K and 1 bar"]}, "opposite_growth": {"chemical_potentials_from_elements_at_0_K_eV": {"O": -1.67}, "in_equilibrium_with": ["elemental Te"], "adds_to_formation_energy_eV": 0.56}}, "ground_state": {"method": "r²SCAN+rVV10", "program": "our DFT code", "energy_above_hull_meV_per_atom": 11, "magnetic_order": "none"}, "notes_on_the_results": {"notes": ["Aligned by the mean electrostatic potential, HSE06's valence-band top lies 0.49 eV below r²SCAN+rVV10's, and its conduction-band bottom 0.29 eV above r²SCAN+rVV10's, whose gap is 2.99 eV with the supercell's settings. These values leave out spin–orbit coupling, which narrows the ground state's gap by 0.05 eV. Unless it is said below, a deep level stays put while those edges move, so its depth changes by that edge's shift.", "The level (0/−2) takes more than one electron at once (negative U), and there the charge −1 lies 0.20 eV higher with its hole self-trapped (and its self-interaction taken out).", "At a charge of −2, it has 2 Te at 1.94 Å. At a charge of 0, it has 1 Te at 1.78 Å.", "From its element at 0 K, whatever else that would form, it costs 1.10 eV less.", "The following capture's numbers are only for information, and aren't settled, since one of its two states is never stable. At a charge of −1 the defect can capture an electron from the conduction-band bottom, which frees 1.98 eV. The atoms then move, by 3.8 amu^½ Å in mass-weighted distance, and give 0.95 eV to phonons, so the emission peaks at 1.03 eV. Of that relaxation, 0.39 eV is the correction for the cell's size, mostly for the ions' polarisation beyond it. The motion and its forces are only those within the cell. By the forces that set off that motion, the phonons' mean energy is 53 meV, and so the Huang–Rhys factor is 18. That makes the band 0.53 eV wide at half its height in the cold, and 0.60 eV at 300 K. The two states' parabolas cross 0.28 eV up, which is the classical barrier to capture without light. Any error in HSE06's gap passes into these energies. This capture is at the level (−1/−2), 1.80 eV above the valence-band top and 1.98 eV below the conduction-band bottom. That isn't among the levels above, since the state at a charge of −1 misses being stable by 0.20 eV where it comes nearest. In that state the hole traps itself. 26% of its orbital is on one O, with 29% in all on two Te and 25% in all on three more O nearby. The first O's 2 bonds to Te, of 1.94 Å, lengthen by between 0.01 and 0.07 Å. Farther out, two O at 3.87 to 4.06 Å move most, by 0.18 to 0.20 Å.", "No run was made at a positive charge, since the search stops where PBEsol shows no level of the defect's own for more holes, so such a state isn't ruled out.", "With the Fermi level at the valence-band top, the formation energy is 3.88 eV at a charge of −1. By these runs that charge is never stable.", "O₂ is taken as no richer than at 1000 K and 1 bar, and all else is at 0 K. With the Fermi level less than 0.93 eV below the conduction-band bottom its energy is below zero, so it would form until it had pushed the Fermi level back.", "Only the nearest neighbours are listed, so longer bonds may be left out. HSE06 often makes so wide a gap too narrow, by a few tenths of an eV or, in the widest, by over 2 eV, so levels may lie further from one edge or both than is given, and one just inside the true gap may be missed. The edges' error also passes into the formation energies of charged states, and of those with a shallow or localised carrier.", "The remaining notes are on the crystal's structure and ground state.", "The crystal lies 11 meV per atom above another structure of this formula, a measured one (COD 1530871) in space group P4_32_12, whose strongest bonds, judged by their lengths, form a three-dimensional network."], "on_the_method": {"known_error": "This sort of defect wasn't checked systematically, but donors' levels deeper than 0.1 eV were 0.4 eV from measured ones on average, and anion vacancies' 0.6 eV; formation energies were 0.5 eV off for Schottky and Frenkel pairs, nearly all in halides, and a like calculation of neutral oxygen vacancies was 0.8 eV off."}}, "run_times": {"this_property": ["Our DFT code, r²SCAN single point, 2 runs (6 atoms): 4 s (128 k-points) and 5 s (400 k-points) on 4 vCPUs (AMD EPYC).", "Our DFT code, r²SCAN single point with band energies, 3 runs (6 atoms, 128 k-points): from 5 s (bands at 58 k-points) to 10 s (bands at 180 k-points) on 4 vCPUs (AMD EPYC), summing to 20 s.", "Our DFT code, HSE06 single point with band energies (6 atoms, 75 k-points, bands at 4 k-points): 20 s on 16 vCPUs (AMD EPYC).", "Our DFT code, r²SCAN single point with band energies (6 atoms, 192 k-points, bands at 4 k-points): 8 s on 4 vCPUs (AMD EPYC).", "Our DFT code, r²SCAN DFPT Γ-point phonons, permittivity and Born charges with their ground state (6 atoms, 128 k-points, further k-points of its own for the field's response): 16 s on 16 vCPUs (AMD EPYC).", "pydefect, finite-size charge corrections, 12 runs: 2 to 3 s each on 4 vCPUs (AMD EPYC), summing to 33 s.", "Its runs, timed or not, include those on the perfect crystal, and any on an element, but not those behind its hull of competing phases."]}}